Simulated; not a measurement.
{"formula": "Zr2BiSb2", "space_group": "P4/mbm", "property": "orbital make-up of the electronic states", "method": {"name": "r²SCAN, with Löwdin's projections of the states", "program": "our DFT code", "known_error": "In our tests on 61 crystals, our DFT code and VASP agreed within 0.05 eV on a centre and 1 point on a share nine times in ten, but another choice of orbitals often changes a share by 10 to 60% of itself, and typically moves a centre by 0.1 eV, or by 0.3 for an early metal's d and 0.7 for a metal's p."}, "notes": ["Our DFT code projects the states on free atoms' orbitals, made orthogonal by Löwdin's method, and our own script averages over energy, so counts and shares are approximate.", "A shell's centre is the mean energy of the middle 80% of its filled states, over all its element's atoms, and its marks are the means around their 10% and 90% points. Its count includes its share of the bonds, so a formally empty shell has one too.", "Energies are from the Fermi level, and states are counted down to −17 eV. A shell may have gaps between its marks, so its centre is a mean and needn't be a level. Weight in a distant band can pull a mark far out, and the centre too.", "Densities of states are of both spins, and are converged to about 5%, except beside narrow peaks and in dips. Those at the Fermi level are averaged over about 0.1 eV, so beside a steep edge they take in its tail.", "The rest of the states lies in shells that aren't named, such as most elements' outer s, or in no orbital, as between the atoms. Most metals' empty p shells aren't projected on, so their neighbours' counts and shares take in part of that weight.", "These states are calculated without spin–orbit coupling, which would split Bi 6p and Sb 5p."], "structure": {"cell": {"a": 8.073, "c": 3.793}, "sites": [["Zr", "4g", 0.1515, 0.6515, 0], ["Bi", "2a", 0, 0, 0], ["Sb", "4h", 0.3584, 0.8584, 0.5]], "relaxed_in": "r²SCAN", "starting_structure": "a calculated one from the Alexandria database"}, "values": {"filled_shells": {"Zr 4d": {"electrons_per_atom": 3.2, "centre_eV": -2.21, "lower_mark_eV": -6.7, "upper_mark_eV": -0.5}, "Bi 6s": {"electrons_per_atom": 1.7, "centre_eV": -11.12, "lower_mark_eV": -12.1, "upper_mark_eV": -7.8}, "Bi 6p": {"electrons_per_atom": 3.3, "centre_eV": -2.62, "lower_mark_eV": -5.6, "upper_mark_eV": -0.5}, "Sb 5s": {"electrons_per_atom": 1.6, "centre_eV": -9.6, "lower_mark_eV": -10.8, "upper_mark_eV": -5.9}, "Sb 5p": {"electrons_per_atom": 3.5, "centre_eV": -3.04, "lower_mark_eV": -5.3, "upper_mark_eV": -1.0}}, "states_at_the_fermi_level_per_eV_per_atom": 0.48, "mean_states_per_eV_per_atom_in_ranges_from_the_fermi_level": {"−1.5 to 0 eV": 0.68, "−0.3 to 0 eV": 0.5, "0 to 0.3 eV": 0.53, "0 to 1.5 eV": 0.55}, "shares_at_the_fermi_level_percent": {"Zr 4d": 54, "Bi 6p": 23, "Sb 5p": 15, "Sb 5s": 2, "the rest": 5}, "states_at_the_fermi_level_per_eV_per_atom_of_its_element": {"Zr 4d": 0.64, "Bi 6s": 0.007, "Bi 6p": 0.56, "Sb 5s": 0.029, "Sb 5p": 0.18}}, "ground_state": {"method": "r²SCAN", "program": "our DFT code", "energy_above_hull_meV_per_atom": 98, "magnetic_order": "none"}, "notes_on_the_results": {"notes": ["Within 1.5 eV of the Fermi level the density of states, per eV and atom and averaged over about 0.1 eV, is highest (1.21) at the lower end of that range. Within 1.5 eV of the Fermi level it is lowest (0.34) at +0.50 eV.", "The remaining notes are on the crystal's structure and ground state.", "Spin–orbit coupling takes the ground state's density of states at the Fermi level from 0.48 to 0.58 per eV per atom."]}, "run_times": {"this_property": ["Our DFT code, r²SCAN single point with density of states (10 atoms, 225 k-points, 1,088-point k-mesh for the density of states): 26 s on 16 vCPUs (Intel Xeon)."]}}